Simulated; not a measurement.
{"formula": "ScZrAs2", "space_group": "P4/mmm", "property": "optical response and colour of a metal", "method": {"name": "r²SCAN", "program": "dft", "known_error": "In our tests on 21 metals, its reflectance near 633 nm missed the measured one by 4 percentage points in the median, but by 19 to 28 in copper, TiN and AuAl₂, and in an earlier test by 38 in VN."}, "notes": ["The spectrum is that of independent particles, without local fields or spin–orbit coupling. The free electrons' damping isn't calculated, but taken as 0.1 eV. The transitions between bands are smeared by 0.1 eV, and their lifetimes, which would smooth peaks and dips, are left out.", "A reflectance is a flat surface's at normal incidence, and the colour is that of its mirror reflection in daylight. They and ε are means over polarisations. The film is free-standing and has that mean ε, and the sunlight is AM1.5G. The sphere is far smaller than the wavelength, and a value for a range is a mean over photon energy.", "The lowest plasmon is taken as the first energy at which ε₁ rises through zero with an ε₂ under 2, or under 5 if that zero is sharp. The strongest peak of energy loss can lie far higher. Over 8 eV ε₁ often grazes zero, so the plasmon can be many eV wide, and another zero could have counted. Its energy hasn't been tested against measurement."], "structure": {"cell": {"a": 3.864, "c": 5.45}, "sites": [["Sc", "1a", 0, 0, 0], ["Zr", "1d", 0.5, 0.5, 0.5], ["As", "1b", 0, 0, 0.5], ["As", "1c", 0.5, 0.5, 0]], "relaxed_in": "r²SCAN", "starting_structure": "a calculated one from the Alexandria database"}, "values": {"unscreened_plasma_energy_of_free_electrons_eV": 4.94, "least_unscreened_plasma_energy_over_polarisations_eV": 4.83, "polarisation_of_plasmon_and_onset": "none, as they are those of the mean ε", "lowest_plasmon_eV": 18.04, "interband_onset_eV": null, "reflectance_percent": {"450 nm": 39, "550 nm": 37, "633 nm": 35, "650 nm": 35}, "permittivity_at_633_nm": {"ε1": 6.0, "ε2": 9.4}, "interband_ε2": {"0.5 eV": 9.4, "0.75 eV": 8.0, "1 eV": 8.6, "1.25 eV": 7.5, "1.5 eV": 7.9, "2 eV": 9.1, "3 eV": 12, "5 eV": 9.6}, "colour_CIELAB": {"L*": 67, "a*": -1, "b*": -2, "C*": 2}, "sunlight_absorbed_by_an_opaque_piece_percent": 54, "daylight_through_a_10_nm_film_percent": 39, "width_of_hyperbolic_range_eV": 0.0, "absorption_of_a_small_sphere_in_water_um2_per_um3": {"400 to 700 nm": 13, "700 to 1350 nm": 12}, "mean_interband_ε2_from_800_to_2500_nm": 8.0}, "ground_state": {"method": "r²SCAN", "program": "dft", "energy_above_hull_meV_per_atom": 16, "magnetic_order": "none"}, "notes_on_the_results": {"notes": ["The free electrons' plasma energy is 4.94 eV (4.8 across c and 5.1 along c). The mean ε₁ first rises through zero at 1.35 eV, but with an ε₂ of 8.3 that is too damped to count as a plasmon. The lowest zero that is sharp, or has little loss, is the plasmon at 18.04 eV.", "Up to 8 eV, the mean ε₂ of the transitions between bands has a local peak of 14 at 3.3 eV. It is already over 1 at 0.3 eV, the lowest energy that is looked at, so no onset is given. A clear window, in which it stays under 1 just above the plasmon, is looked for only where the plasmon lies under 5 eV.", "Between 0.5 and 5 eV, a small sphere of it in water absorbs with its most prominent peak at 1.28 eV, where its cross-section for each volume is 15 μm² per μm³ and ε is −1.8 + 7.8i. By 5 eV that cross-section has risen further, to 52. The sphere's plasmon needs ε₁ near −3.5 and a small ε₂.", "From 4.48 eV to 4.81 eV, ε₁ is negative for one polarisation and positive for another, and that is the widest of several such stretches. But to count as hyperbolic it has to be larger in size than ε₂ in both, and no such range is 0.05 eV wide. Within that stretch it comes nearest at 4.68 eV, where ε is 0.73 + 11i across c and −0.71 + 11i along c."]}, "run_times": {"this_property": ["r²SCAN single point with independent-particle optics (4 atoms, 720 k-points, 180-point k-mesh for the optics, 63 bands, k·p interpolation between the k-points): 62 s on 4 vCPUs (Intel Xeon)."]}}